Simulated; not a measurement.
{"formula": "Pd4Cu3Sn", "space_group": "P4/mmm", "property": "orbital make-up of the electronic states", "method": {"name": "r²SCAN, with Löwdin's projections of the states", "program": "our DFT code", "known_error": "In our tests on 61 crystals, our DFT code and VASP agreed within 0.05 eV on a centre and 1 point on a share nine times in ten, but another choice of orbitals often changes a share by 10 to 60% of itself, and typically moves a centre by 0.1 eV, or by 0.3 for an early metal's d and 0.7 for a metal's p."}, "notes": ["Our DFT code projects the states on free atoms' orbitals, made orthogonal by Löwdin's method, and our own script averages over energy, so counts and shares are approximate.", "A shell's centre is the mean energy of the middle 80% of its filled states, over all its element's atoms, and its marks are the means around their 10% and 90% points. Its count includes its share of the bonds, so a formally empty shell has one too.", "Energies are from the Fermi level, and states are counted down to −12 eV, or −17 for Sn 5s and Sn 5p. A shell may have gaps between its marks, so its centre is a mean and needn't be a level. Weight in a distant band can pull a mark far out, and the centre too.", "Densities of states are of both spins, and are converged to about 5%, except beside narrow peaks and in dips. Those at the Fermi level are averaged over about 0.1 eV, so beside a steep edge they take in its tail.", "The rest of the states lies in shells that aren't named, such as most elements' outer s, or in no orbital, as between the atoms. Most metals' empty p shells aren't projected on, so their neighbours' counts and shares take in part of that weight.", "These states are calculated without spin–orbit coupling, which would split Sn 5p."], "structure": {"cell": {"a": 4.404, "c": 5.882}, "sites": [["Pd", "4i", 0, 0.5, 0.242], ["Cu", "1a", 0, 0, 0], ["Cu", "1b", 0, 0, 0.5], ["Cu", "1c", 0.5, 0.5, 0], ["Sn", "1d", 0.5, 0.5, 0.5]], "relaxed_in": "r²SCAN", "starting_structure": "a calculated one from the Alexandria database"}, "values": {"filled_shells": {"Pd 4d": {"electrons_per_atom": 9.4, "centre_eV": -3.23, "lower_mark_eV": -5.1, "upper_mark_eV": -1.4}, "Cu 3d": {"electrons_per_atom": 9.8, "centre_eV": -2.35, "lower_mark_eV": -4.1, "upper_mark_eV": -1.3}, "Sn 5s": {"electrons_per_atom": 1.3, "centre_eV": -8.52, "lower_mark_eV": -10.0, "upper_mark_eV": -2.3}, "Sn 5p": {"electrons_per_atom": 2.7, "centre_eV": -4.42, "lower_mark_eV": -6.4, "upper_mark_eV": -0.8}}, "states_at_the_fermi_level_per_eV_per_atom": 0.28, "mean_states_per_eV_per_atom_in_ranges_from_the_fermi_level": {"−1.5 to 0 eV": 0.9, "−0.3 to 0 eV": 0.29, "0 to 0.3 eV": 0.32, "0 to 1.5 eV": 0.32}, "shares_at_the_fermi_level_percent": {"Pd 4d": 36, "Sn 5p": 19, "Cu 3d": 15, "Sn 5s": 3, "the rest": 27}, "states_at_the_fermi_level_per_eV_per_atom_of_its_element": {"Pd 4d": 0.2, "Cu 3d": 0.11, "Sn 5s": 0.062, "Sn 5p": 0.42}}, "ground_state": {"method": "r²SCAN", "program": "our DFT code", "energy_above_hull_meV_per_atom": 15, "magnetic_order": "none"}, "notes_on_the_results": {"notes": ["Within 1.5 eV of the Fermi level the density of states, per eV and atom and averaged over about 0.1 eV, is highest (2.84) at the lower end of that range. Within 1.5 eV of the Fermi level it is lowest (0.27) at the upper end of that range.", "The remaining notes are on the crystal's structure and ground state.", "The crystal's relaxation began in space group Pmma with 16 atoms in the primitive cell, and ended within 0.03 Å of the higher symmetry of space group P4/mmm."]}, "run_times": {"this_property": ["Our DFT code, r²SCAN single point with density of states (8 atoms, 384 k-points, 2,475-point k-mesh for the density of states): 40 s on 4 vCPUs (AMD EPYC)."]}}